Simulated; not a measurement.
{"formula": "In3SnBi", "space_group": "C2/m", "property": "orbital make-up of the electronic states", "method": {"name": "r²SCAN+rVV10, with Löwdin's projections of the states", "program": "our DFT code", "known_error": "In our tests on 61 crystals, our DFT code and VASP agreed within 0.05 eV on a centre and 1 point on a share nine times in ten, but another choice of orbitals often changes a share by 10 to 60% of itself, and typically moves a centre by 0.1 eV, or by 0.3 for an early metal's d and 0.7 for a metal's p."}, "notes": ["Our DFT code projects the states on free atoms' orbitals, made orthogonal by Löwdin's method, and our own script averages over energy, so counts and shares are approximate.", "A shell's centre is the mean energy of the middle 80% of its filled states, over all its element's atoms, and its marks are the means around their 10% and 90% points. Its count includes its share of the bonds, so a formally empty shell has one too.", "Energies are from the Fermi level, and states are counted down to −17 eV. A shell may have gaps between its marks, so its centre is a mean and needn't be a level. Weight in a distant band can pull a mark far out, and the centre too.", "Densities of states are of both spins, and are converged to about 5%, except beside narrow peaks and in dips. Those at the Fermi level are averaged over about 0.1 eV, so beside a steep edge they take in its tail.", "The rest of the states lies in shells that aren't named, such as most elements' outer s, or in no orbital, as between the atoms.", "These states are calculated without spin–orbit coupling, which would split Bi 6p, In 5p and Sn 5p."], "caution": "The crystal's structure or ground state is in some doubt; see the notes after the results.", "values": {"filled_shells": {"In 5s": {"electrons_per_atom": 1.3, "centre_eV": -4.91, "lower_mark_eV": -8.2, "upper_mark_eV": -1.3}, "In 5p": {"electrons_per_atom": 1.8, "centre_eV": -3.44, "lower_mark_eV": null, "upper_mark_eV": -0.5}, "Sn 5s": {"electrons_per_atom": 1.5, "centre_eV": -6.86, "lower_mark_eV": -9.6, "upper_mark_eV": -2.4}, "Sn 5p": {"electrons_per_atom": 2.4, "centre_eV": -2.93, "lower_mark_eV": -7.9, "upper_mark_eV": -0.6}, "Bi 6s": {"electrons_per_atom": 1.8, "centre_eV": -10.76, "lower_mark_eV": -11.9, "upper_mark_eV": -4.9}, "Bi 6p": {"electrons_per_atom": 3.1, "centre_eV": -2.75, "lower_mark_eV": -6.6, "upper_mark_eV": -0.6}}, "states_at_the_fermi_level_per_eV_per_atom": 0.45, "mean_states_per_eV_per_atom_in_ranges_from_the_fermi_level": {"−1.5 to 0 eV": 0.5, "−0.3 to 0 eV": 0.44, "0 to 0.3 eV": 0.46, "0 to 1.5 eV": 0.46}, "shares_at_the_fermi_level_percent": {"In 5p": 44, "Bi 6p": 19, "Sn 5p": 17, "In 5s": 12, "Sn 5s": 3, "Bi 6s": 2, "the rest": 2}, "states_at_the_fermi_level_per_eV_per_atom_of_its_element": {"In 5s": 0.092, "In 5p": 0.33, "Sn 5s": 0.078, "Sn 5p": 0.39, "Bi 6s": 0.044, "Bi 6p": 0.43}}, "structure": {"cell": {"a": 12.687, "b": 4.212, "c": 10.714, "beta": 100.78}, "sites": [["In", "4i", 0.1275, 0, 0.0074], ["In", "4i", 0.2705, 0, 0.7973], ["In", "4i", 0.3198, 0, 0.3987], ["Sn", "4i", 0.0788, 0, 0.41], ["Bi", "4i", 0.4816, 0, 0.2054]], "relaxed_in": "r²SCAN+rVV10", "starting_structure": "a calculated one from the Alexandria database"}, "ground_state": {"method": "r²SCAN+rVV10", "program": "our DFT code", "energy_above_hull_meV_per_atom": 55, "magnetic_order": "none"}, "repeats": [{"of": "the analysis of the shells", "report": ["Where the record gives no value, any figure that this repeat has for it isn't a value either.", "Our own script projected VASP's r²SCAN+rVV10 states of our DFT code's structure on free atoms' orbitals, made orthogonal by Löwdin's method, so counts and shares are approximate.", "Filled states per atom, of the shells that this analysis covers, with their centre, and in brackets their mean energies around the 10% and the 90% mark: In 5s, 1.3 electrons at −4.90 eV (−8.25 to −1.31); In 5p, 1.8 electrons at −3.51 eV (−9.33 to −0.55); Sn 5s, 1.5 electrons at −6.85 eV (−9.64 to −2.32); Sn 5p, 2.4 electrons at −2.99 eV (−8.19 to −0.61); Bi 6s, 1.7 electrons at −10.77 eV (−11.95 to −4.84); Bi 6p, 3.1 electrons at −2.79 eV (−6.75 to −0.60).", "Energies are from the Fermi level, and states are counted down to −17 eV. A shell may have gaps between its marks, and a little weight in a distant band can pull either one far out."]}, {"of": "the analysis of the Fermi level", "report": ["Where the record gives no value, any figure that this repeat has for it isn't a value either.", "Our own script projected VASP's r²SCAN+rVV10 states of our DFT code's structure on free atoms' orbitals, made orthogonal by Löwdin's method, so counts and shares are approximate.", "States at the Fermi level, per eV and per atom of each element: In 5s 0.097, In 5p 0.349, Sn 5s 0.083, Sn 5p 0.407, Bi 6s 0.047 and Bi 6p 0.450. So the states there are 12% In 5s, 44% In 5p, 3% Sn 5s, 17% Sn 5p, 2% Bi 6s, 19% Bi 6p and 3% in other orbitals.", "All the states, of both spins, per eV and atom: 0.479 at the Fermi level. Below it they average 0.440 over 0.3 eV and 0.497 over 1.5 eV, and above it 0.459 and 0.460.", "Within 1.5 eV of the Fermi level, and averaged over about 0.1 eV, that density is highest (0.58) at −0.65 eV. It is lowest (0.43) at −0.30 eV."]}], "notes_on_the_results": {"notes": ["Part of In 5p lies far down, among the s bands, which pull its lower mark down to −9.1 eV, so that isn't given as a value.", "Within 1.5 eV of the Fermi level the density of states, per eV and atom and averaged over about 0.1 eV, is highest (0.58) at −0.65 eV. Within 1.5 eV of the Fermi level it is lowest (0.43) at −0.30 eV.", "The remaining notes are on the crystal's structure and ground state.", "The crystal's relaxation moved far from the starting structure."]}, "run_times": {"this_property": ["Our DFT code, r²SCAN+rVV10 single point with density of states (10 atoms, 324 k-points, 2,023-point k-mesh for the density of states): 89 s on 16 vCPUs (Intel Xeon)."]}}